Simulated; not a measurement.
{"formula": "RbSr(BH4)3", "space_group": "Pna2_1", "property": "spin–orbit splittings at the band edges", "method": {"name": "r²SCAN with spin–orbit coupling", "program": "dft", "known_error": "In our tests on 11 semiconductors with no atom heavier than tellurium, r²SCAN's split-off energies were typically 5% under the measured ones (in Carrier and Wei, arXiv:cond-mat/0403409), while its gaps are usually too narrow, and its spin splittings have had only one test against measurement (Sakano et al., arXiv:1205.3005)."}, "notes": ["The bands, and so the gap, were made self-consistent with spin–orbit coupling, with no atom moved.", "The remaining notes are on the crystal's structure and ground state.", "The gap in r²SCAN is typically 20 to 30% too narrow, by our tests."], "caution": "The crystal's structure or ground state is in some doubt; see the notes after the results.", "structure": {"cell": {"a": 8.123, "b": 8.008, "c": 11.738}, "sites": [["Rb", "4a", 0.027, -0.0032, -0.052], ["Sr", "4a", 0.022, 0.4949, 0.2047], ["B", "4a", 0.0325, 0.5661, 0.4587], ["B", "4a", 0.1644, 0.1765, 0.6714], ["B", "4a", 0.3083, 0.6892, 0.7482], ["H", "4a", 0.062, 0.3468, 1.0139], ["H", "4a", 0.0211, 0.1989, 0.6452], ["H", "4a", 0.1359, 0.5023, 0.5204], ["H", "4a", 0.1035, 0.654, 0.3892], ["H", "4a", -0.0467, 0.4549, 0.4141], ["H", "4a", 0.0478, 0.1782, 0.2191], ["H", "4a", 0.2949, 0.791, 0.8256], ["H", "4a", 0.226, 0.7346, 0.6668], ["H", "4a", 0.2193, 0.2935, 0.726], ["H", "4a", 0.2524, 0.6582, 0.0852], ["H", "4a", 0.1702, 0.0503, 0.7293], ["H", "4a", 0.2336, 0.053, 0.2827]], "relaxed_in": "r²SCAN", "starting_structure": "a calculated one from the Materials Project"}, "values": {"r²SCAN_gap_without_the_coupling_eV": 6.35, "r²SCAN_gap_with_the_coupling_eV": 6.35, "valence_top_at": "Γ", "conduction_bottom_at": "Γ", "valence_spin_splitting_meV": 0, "valence_spin_splitting_coefficient_α_eV_Å": "under 0.05", "conduction_spin_splitting_meV": 0, "conduction_spin_splitting_coefficient_α_eV_Å": "under 0.05"}, "ground_state": {"method": "r²SCAN", "program": "dft", "energy_above_hull_meV_per_atom": 0, "magnetic_order": "none"}, "notes_on_the_results": {"notes": ["Without the coupling, neither edge is a threefold level that lies clear of the other bands, so no split-off energy is given.", "Spins at the valence edge: the band's two branches lie within 1 meV of each other. Near Γ they have no splitting that is linear in k, or one with a coefficient under 0.05 eV Å. The fit gives about 0.019, which is too small to be resolved here.", "Spins at the conduction edge: the band's two branches lie within 1 meV of each other. Near Γ they have no splitting that is linear in k, or one with a coefficient under 0.05 eV Å. The fit gives about 0.007, which is too small to be resolved here.", "The remaining notes are on the crystal's structure and ground state.", "The crystal's relaxation moved far from the starting structure."]}, "run_times": {"this_property": ["r²SCAN+SOC single point with band energies (68 atoms, 18 k-points, with a search for the band edges over many further k-points): 2.9 min on 16 vCPUs (AMD EPYC)."]}}